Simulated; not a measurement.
{"title": "HI turning OH into H₂O, on hydroxylated monoclinic HfO₂(-111), with 2.3 terminal OH, 2.3 bridging OH and 2.3 H₂O per nm²", "sort": "an anion's removal by an acid", "process": "chemical etching, by neutral molecules or atoms in a vacuum, with no ions, light or solvent", "equation": "*Hf + *OH + HI(g) → *Hf–I + H₂O(g)", "notation": "A star marks an atom that is bound to the rest of the solid, a dot a dangling bond, and (g) one molecule or atom in the gas.", "surface": "hydroxylated monoclinic HfO₂(-111), with 2.3 terminal OH, 2.3 bridging OH and 2.3 H₂O per nm².", "molecules": ["HI, hydrogen iodide"], "series": [{"series": "A molecule parts over two of the surface's atoms (the proton's relay: none; the surface: hydroxylated monoclinic HfO₂(-111), with 2.3 terminal OH, 2.3 bridging OH and 2.3 H₂O per nm²; the atoms to which its halves are drawn: Hf and OH)", "what_changes": "the etchant", "here": "HI"}, {"series": "A molecule parts over two of the surface's atoms (the etchant: HI; the proton's relay: none; the atoms to which its halves are drawn: a cation and OH)", "what_changes": "the surface and its site", "here": "hydroxylated monoclinic HfO₂(-111), with 2.3 terminal OH, 2.3 bridging OH and 2.3 H₂O per nm²; Hf and OH"}], "method": {"slab": "The slab was cut from the bulk crystal, with 3 trilayers, of which the lowest is held. Water was partly split on it, at places that were sought with the learned potential PET-MAD and ranked in r²SCAN+rVV10. Its back has the same ending, which is held too. For this record DFT relaxed all but the 54 held atoms of the slab's 144 (Hf₃₆H₂₄O₈₄), in a periodic cell of 11.87 by 12.09 Å at 114° (1.31 nm²) that is 27.5 Å high.", "dft": "Plane-wave PAW DFT, with a cutoff of 540 eV (around which the plane waves fade out), the Γ point alone, Gaussian smearing of 0.01 eV and a dipole correction. Each gas is one molecule in a box, at the same cutoff. Structures were converged on r²SCAN+rVV10's own forces, to 0.03 eV/Å unless a doubt says otherwise, by our optimiser, in which a learned potential only chooses the next point. Each energy is then a single point with a search for lower electronic states, magnetic ones included. The values in HSE06-D3(BJ), rev-vdW-DF2, RPBE and ωB97M-V are such single points on r²SCAN+rVV10's structures, and not those methods' own minima or saddles. RPBE has no dispersion term, so can put a state that dispersion binds, as it does a large adsorbed molecule, far too high.", "search": "Paths were searched with the potential PET-MAD (PET-MAD-S 1.6, learned from r²SCAN without spin), with D3(BJ) added. From 5 choices of reacting atoms it relaxed 152 poses with the bonds half made, tried to climb from 4 of them to saddles, and drove the bonds from 16 other starts, and found 16 paths, repeats included. The choices were of these sorts: over two bonded atoms; over two atoms that aren't bonded. One of the lowest paths was then tried in DFT. A lower path, or another reaction altogether, may exist. Any barrier between the gas and the path's start wasn't searched for in DFT. Beside those counts, a second search from 25 new starts, with another learned potential, offered DFT two further paths. The lowest product was also sought by a second search, from new starts.", "zero_point_terms": "They are harmonic, from the vibrations of 13 atoms at and around the reacting bonds, with all the others held."}, "known_errors": ["This sort of step hasn't been checked against measurements. Where 17 saddles from the same search were set against experiments, mostly for small molecules on silicon and metals, r²SCAN+rVV10's energy from the gas was off by 0.38 eV on average (70% of their mean size), and too low in 16.", "In a random 44 steps with a whole barrier, a harder search from another seed moved that by a mean 0.04 eV (3%), and lowered no highest saddle by over 0.05 eV, but in two it found only a barrier 0.3 or 0.5 eV (5 or 48%) higher. Of eight with a partial or stray path, it lowered one by 1.05 eV (75% of those barriers' mean). Of 11 with no barrier, it gave a saddle in one. ", "Energies are electronic ones, extrapolated to no smearing, with no zero-point, thermal or entropy terms and no spin–orbit coupling. They hold for this slab and coverage, and the slab's size wasn't varied for this case."], "reacting_bonds": {"mechanism_searched": "The molecule's I goes to Hf. Its H goes to OH, which leaves as H₂O.", "site_and_mechanism": "over two atoms that aren't bonded", "bonds_to_form": ["Hf115–I145", "O130–H146"], "bonds_to_break": ["I145–H146"], "bonds_free_to_break_or_stay": ["O130–Hf103"]}, "outcome": "No barrier was found along this path. DFT followed it downhill to the reacted state. It starts 0.22 eV below the reactants apart, with the gas's nearest atom 2.4 Å from one of the surface's. The step's largest rise is from the path's end to the products apart.", "values": [{"quantity": "barrier from the path's start to its end", "definition": "No saddle was found, in r²SCAN+rVV10. The other methods didn't test that.", "eV": {"r²SCAN+rVV10": 0.0}}, {"quantity": "largest rise", "definition": "Each method's own largest rise from one state to a later one, between the reactants and the products, among the states that it calculated. In r²SCAN+rVV10 it's from the path's end to the products apart.", "eV": {"r²SCAN+rVV10": 1.18, "HSE06-D3(BJ)": 1.07, "rev-vdW-DF2": 1.01, "RPBE": 0.36, "ωB97M-V": 1.12}, "agreement": "The slab's 4 methods with dispersion span 0.17 eV, or 14% of r²SCAN+rVV10's value.", "zero_point_term_to_add_eV": {"r²SCAN+rVV10": -0.14}}, {"quantity": "reaction energy", "definition": "The energy of the products apart less that of the reactants apart. It's negative where the step releases energy. The surface after was relaxed from this path's end, and may not be in its lowest form.", "eV": {"r²SCAN+rVV10": -0.51, "HSE06-D3(BJ)": -0.79, "rev-vdW-DF2": -0.43, "RPBE": -0.48, "ωB97M-V": -0.57}, "agreement": "The slab's 4 methods with dispersion agree on the sign, and span 0.36 eV, or 71% of r²SCAN+rVV10's value. RPBE, without dispersion, has the same sign as r²SCAN+rVV10.", "zero_point_term_to_add_eV": {"r²SCAN+rVV10": 0.05}}, {"quantity": "reaction energy before anything leaves", "definition": "The energy of the path's end less that of the reactants apart.", "eV": {"r²SCAN+rVV10": -1.69, "HSE06-D3(BJ)": -1.86, "rev-vdW-DF2": -1.43, "RPBE": -0.85, "ωB97M-V": -1.7}, "agreement": "The slab's 4 methods with dispersion agree on the sign, and span 0.43 eV, or 25% of r²SCAN+rVV10's value. RPBE, without dispersion, has the same sign as r²SCAN+rVV10.", "zero_point_term_to_add_eV": {"r²SCAN+rVV10": 0.19}}, {"quantity": "desorption energy of what leaves", "definition": "The energy of the products apart less that of the path's end. It includes the surface's relaxation afterwards, and no barrier to it was searched for.", "eV": {"r²SCAN+rVV10": 1.18, "HSE06-D3(BJ)": 1.07, "rev-vdW-DF2": 1.01, "RPBE": 0.36, "ωB97M-V": 1.12}, "agreement": "The slab's 4 methods with dispersion agree on the sign, and span 0.17 eV, or 14% of r²SCAN+rVV10's value. RPBE, without dispersion, has the same sign as r²SCAN+rVV10.", "zero_point_term_to_add_eV": {"r²SCAN+rVV10": -0.14}}], "notes": ["A separate search over sites and conformers found no product of this equation alone that lies more than 0.05 eV below this path's."], "states": {"about": "All of these are r²SCAN+rVV10's, unless a key names another method. An atom's number is its place in the cell, and a bonded neighbour is any atom within about 1.3 times the sum of the covalent radii, which at a saddle can be a mere contact. Energies count from the surface before the step, with any arriving gas far away. Stiff vibrations are the harmonic ones above 1300 cm⁻¹, of the atoms around the reacting bonds alone. A slab's gap and edges are those of the whole thin slab at its k-points, surface states and underside included, so they aren't the material's own. Where a molecule has no bound empty level, its LUMO is a state of its box. The dipole is the whole cell's, and is positive where its positive end is on top.", "in_order": [{"state": "the surface before the step", "is": "a minimum", "lengths_Å": {"O130–Hf103": 2.09}, "stiff_vibrations_per_cm": [3608, 3829], "bonded_neighbours_Å": {"Hf103": "O109 2.06, O130 2.09, O97 2.11, O108 2.15, O118 2.18, O94 2.18, O85 2.26", "Hf115": "O92 1.98, O109 2.05, O95 2.11, O119 2.15, O125 2.16, O121 2.18", "O130": "H142 0.96, Hf103 2.09"}, "bader_charges_e": {"Hf103": 2.72, "Hf115": 2.72, "O130": -1.27}, "gap_eV": {"r²SCAN+rVV10": 4.85, "HSE06-D3(BJ)": 5.89}, "band_edges_from_the_vacuum_eV": {"r²SCAN+rVV10": {"highest_filled": -6.57, "lowest_empty": -1.72}, "HSE06-D3(BJ)": {"highest_filled": -7.28, "lowest_empty": -1.39}}, "dipole_e_Å": 0.0}, {"state": "the arriving gas", "is": "a molecule of HI", "lengths_Å": {"I145–H146": 1.61}, "stiff_vibrations_per_cm": [2322], "bonded_neighbours_Å": {"I145": "H146 1.61", "H146": "I145 1.61"}, "bader_charges_e": {"I145": 0.06, "H146": -0.06}, "homo_lumo_gap_eV": {"r²SCAN+rVV10": 5.62, "HSE06-D3(BJ)": 6.19}}, {"state": "the path's start", "is": "no minimum, but the point from which DFT's free relaxation began, as the potential's search placed it", "energy_eV": -0.22, "lengths_Å": {"Hf115–I145": 4.94, "O130–H146": 2.61, "I145–H146": 1.62, "O130–Hf103": 2.1}}, {"state": "the path's end", "is": "a minimum", "energy_eV": -1.69, "lengths_Å": {"Hf115–I145": 3.08, "O130–H146": 1.0, "I145–H146": 3.42, "O130–Hf103": 2.28}, "stiff_vibrations_per_cm": [1630, 3137, 3748, 3774], "bonded_neighbours_Å": {"Hf103": "O109 2.05, O97 2.10, O108 2.13, O85 2.15, O94 2.16, O118 2.17, O130 2.28", "Hf115": "O92 2.06, O109 2.07, O95 2.12, O119 2.16, O121 2.18, O125 2.25, I145 3.08", "O130": "H142 0.97, H146 1.00, Hf103 2.28", "I145": "Hf115 3.08", "H146": "O130 1.00"}, "bader_charges_e": {"Hf103": 2.72, "Hf115": 2.69, "O130": -1.24, "I145": -0.69, "H146": 0.65}, "gap_eV": {"r²SCAN+rVV10": 4.28, "HSE06-D3(BJ)": 5.01}, "dipole_e_Å": -0.25}, {"state": "the surface after the step", "is": "a minimum", "lengths_Å": {"Hf115–I145": 3.05}, "stiff_vibrations_per_cm": [3847], "bonded_neighbours_Å": {"Hf103": "O109 2.02, O85 2.07, O97 2.10, O118 2.10, O108 2.14, O94 2.16", "Hf115": "O92 2.05, O109 2.12, O119 2.15, O121 2.17, O95 2.18, O125 2.18, I145 3.05", "I145": "Hf115 3.05"}, "bader_charges_e": {"Hf103": 2.68, "Hf115": 2.7, "I145": -0.69}, "gap_eV": {"r²SCAN+rVV10": 4.12, "HSE06-D3(BJ)": 4.85}, "band_edges_from_the_vacuum_eV": {"r²SCAN+rVV10": {"highest_filled": -6.24, "lowest_empty": -2.12}, "HSE06-D3(BJ)": {"highest_filled": -6.65, "lowest_empty": -1.8}}, "dipole_e_Å": -0.32}, {"state": "the leaving gas", "is": "a molecule of H₂O", "lengths_Å": {"O130–H146": 0.96}, "stiff_vibrations_per_cm": [1642, 3809, 3913], "bonded_neighbours_Å": {"O130": "H146 0.96, H142 0.96", "H146": "O130 0.96"}, "bader_charges_e": {"O130": -1.14, "H146": 0.57}, "homo_lumo_gap_eV": {"r²SCAN+rVV10": 7.22, "HSE06-D3(BJ)": 7.97}}]}, "structures": {"about": "Positions in Å of the reacting groups and the atoms that hold them, with the vacuum along +z. The minima and saddles are r²SCAN+rVV10's. The slab is periodic in its plane, so two bonded atoms may be printed a cell apart.", "the path's start": "O85 1.63 5.61 12.58; O92 -0.24 2.66 13.63; O94 3.23 7.22 13.94; O95 -3.03 3.55 13.95; O97 2.43 3.68 14.20; Hf103 1.99 5.65 14.81; O108 0.90 7.50 14.86; O109 0.01 5.10 14.94; Hf115 -1.27 3.50 15.11; O118 4.03 5.30 15.49; O119 -2.23 1.62 15.48; O121 -2.38 5.31 15.64; O125 0.39 2.64 16.20; O130 1.68 5.42 16.88; H142 2.50 5.43 17.39; I145 -0.75 4.11 19.99; H146 0.35 4.83 19.05", "the path's end": "O85 1.62 5.62 12.61; O92 -0.24 2.66 13.68; O94 3.20 7.22 13.93; O95 -3.03 3.54 13.97; O97 2.45 3.66 14.17; Hf103 1.98 5.63 14.73; O108 0.93 7.46 15.06; O109 0.02 5.08 14.98; Hf115 -1.31 3.51 15.22; O118 3.98 5.32 15.49; O119 -2.23 1.56 15.40; O121 -2.40 5.36 15.57; O125 0.55 2.67 16.16; O130 1.78 4.94 16.89; H142 2.66 4.71 17.22; I145 -1.77 3.48 18.26; H146 1.27 4.09 16.81"}, "run_times": ["search for the step's paths with the learned potential PET-MAD and D3(BJ) (146 atoms): 4,027 s on 16 vCPUs (AMD EPYC).", "starts for a second search with the learned potential PET-MAD and D3(BJ) (146 atoms): 520 s on 8 vCPUs (AMD EPYC).", "searches for saddles and their ends with a learned potential, and not DFT (146 atoms): 62 s on one shared H100.", "single points on a second search's paths with the learned potential PET-MAD and D3(BJ) (146 atoms): 263 s on 4 vCPUs (AMD EPYC).", "r²SCAN+rVV10 relaxation, with the learned potential PET-MAD choosing the steps, 8 runs (143 to 144 atoms): 55 to 133 s each on 16 vCPUs (AMD EPYC, Intel Xeon, Intel Xeon 6975P-C).", "r²SCAN+rVV10 single point, with a search for lower electronic states, 10 runs (143 to 146 atoms): 144 to 598 s each on 16 vCPUs (AMD EPYC, Intel Xeon, Intel Xeon 6975P-C, Intel Xeon Platinum 8124M).", "r²SCAN+rVV10 relaxation of a molecule in the DFT code, with the learned potential PET-MAD choosing the steps, 2 runs (2 to 3 atoms): 12 to 27 s each on 8 vCPUs (AMD EPYC).", "r²SCAN+rVV10 single point of a molecule in the DFT code, with a search for lower electronic states, 2 runs (2 to 3 atoms): 15 to 23 s each on 8 vCPUs (AMD EPYC).", "r²SCAN+rVV10 search for saddles and their ends in the DFT code, with the learned potential PET-MAD choosing the steps (146 atoms): 307 s on 16 vCPUs (AMD EPYC).", "search for the lowest product with the learned potential PET-MAD and D3(BJ) (146 atoms): 783 s on 16 vCPUs (AMD EPYC).", "first guesses at the step's saddles with the learned potential PET-MAD and D3(BJ) (146 atoms): 492 s on 16 vCPUs (AMD EPYC).", "relaxations with a learned potential, and not DFT (143 atoms): 30 s on one shared H100.", "checks of the proposed structures with the learned potential PET-MAD and D3(BJ) (146 atoms): 52 s on 8 vCPUs (AMD EPYC).", "relaxations with the learned potential PET-MAD and D3(BJ) (143 atoms): 59 s on 8 vCPUs (Intel Xeon).", "rev-vdW-DF2 single point of a molecule in the DFT code, with a search for lower electronic states, 2 runs (2 to 3 atoms): 10 to 14 s each on 8 vCPUs (AMD EPYC).", "RPBE single point of a molecule in the DFT code, with a search for lower electronic states, 2 runs (2 to 3 atoms): 6 to 9 s each on 8 vCPUs (AMD EPYC).", "HSE06-D3(BJ) single point of a molecule in the DFT code, with a search for lower electronic states, 2 runs (2 to 3 atoms): 11 to 14 s each on 8 vCPUs (AMD EPYC).", "ωB97M-V single point of a molecule in the DFT code, with a search for lower electronic states, 2 runs (2 to 3 atoms): 29 to 48 s each on 8 vCPUs (AMD EPYC).", "rev-vdW-DF2 single point, with a search for lower electronic states (144 atoms): 79 s on 16 vCPUs (AMD EPYC).", "RPBE single point, with a search for lower electronic states (144 atoms): 61 s on 16 vCPUs (AMD EPYC).", "HSE06-D3(BJ) single point, with a search for lower electronic states (144 atoms): 20 s on one H100.", "ωB97M-V single point, with a search for lower electronic states (144 atoms): 50 s on one H200.", "rev-vdW-DF2 single points on 2 structures in the DFT code, with a search for lower electronic states (146 atoms): 119 s on 16 vCPUs (AMD EPYC).", "RPBE single points on 2 structures in the DFT code, with a search for lower electronic states (146 atoms): 154 s on 16 vCPUs (Intel Xeon).", "HSE06-D3(BJ) single points on 2 structures in the DFT code, with a search for lower electronic states (146 atoms): 43 s on one H200.", "ωB97M-V single points on 2 structures in the DFT code, with a search for lower electronic states (146 atoms): 90 s on one H200.", "r²SCAN+rVV10 force constants by finite differences in the DFT code, 3 runs (143 to 146 atoms): 566 to 1,671 s each on 16 vCPUs (AMD EPYC).", "r²SCAN+rVV10 force constants by finite differences in the DFT code, 2 runs (2 to 3 atoms): 31 to 35 s each on 8 vCPUs (AMD EPYC)."]}